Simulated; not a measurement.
{"material": "Ag(001) on BN(0001) (layered boron nitride structure)", "family": "metal films on covalent crystals", "design": {"metal": "Ag(001)", "substrate": "hBN(0001)"}, "interface": "Ag(001) on BN(0001) (layered boron nitride structure)", "metal_structure": "fcc", "model": "A clean film on a clean face, at 0 K. It is strained to a common cell with at least six of its atoms to a layer, and never to a smaller one or a multiple of that, even where the two lattices match, so it usually meets the face at many different sites. The work of adhesion is the work to part them, or twice the metal's surface energy if that is less. The contact angle follows from it by the Young–Dupré equation.", "method": "r²SCAN+rVV10 with PAW, in the DFT code. The learned potential PET-MAD searched for the face's reconstruction and the film's placing, and DFT relaxed the lowest that it found, with the ceramic's lower half held and the film's outer layers rigid. There is no dipole correction. Each material's crystal, the ceramic's surface energy and the metal's were calculated once beforehand, and aren't among this design's timed runs. The crystals are from the DFT code, and a surface energy whose method isn't given above is from the DFT code.", "check_against_measurements": {"summary": "This method failed its check. The work of adhesion was compared with published wetting, mostly read at second hand. Nearly all is of liquid drops, whose works were divided by 0.78, the median ratio of the liquids' measured tensions to the calculated surface energies. On 27 pairs, changes were 0.65 J/m² off, where 0.45 was allowed and predicting none gives 0.61, and the values were 0.7 J/m² too high on average, perhaps because the measured faces were oxidised. Changes of metal on one crystal were 0.44 off, against 0.70, and changes of crystal 0.92, against 0.36. The angle was not scored, and the height and the barrier are unchecked. Only six of the listed crystals were compared, and no film of Sb, Bi or a compound.", "properties": {}}, "work_of_adhesion_J_per_m2": 0.46, "work_to_part_J_per_m2": 0.46, "work_to_part_before_sides_relax_J_per_m2": 0.46, "work_to_part_by_PET_MAD_J_per_m2": 0.11, "given_back_as_sides_relax_J_per_m2": {"film": 0.0, "ceramic": 0.0}, "contact_angle_degrees": 130, "metal_surface_energy_J_per_m2": 1.29, "ceramic_surface_energy_mean_of_both_faces_J_per_m2": 0.2, "first_layer_above_highest_ceramic_atom_angstrom": 3.2, "first_layer_to_nearest_ceramic_atom": {"Ag–B": {"least_angstrom": 3.24, "mean_angstrom": 3.36, "film_atoms": 8, "film_atoms_near_the_least": 8, "near_means_within_angstrom": 0.35}, "Ag–N": {"least_angstrom": 3.22, "mean_angstrom": 3.36, "film_atoms": 8, "film_atoms_near_the_least": 8, "near_means_within_angstrom": 0.35}}, "in_the_top_angstrom_of_a_cell_of_the_bare_face": "1 N and 1 B", "area_angstrom2": 65.0, "film_principal_strains": [0.0362, -0.0561], "angle_as_laid_between_film_shortest_in_plane_bond_and_face_shortest_repeat_degrees": 5.2, "k_mesh": [4, 3, 1], "electron_barrier_with_HSE06_edges_eV": 2.57, "ceramic_HSE06_gap_on_its_mesh_eV": 5.72, "barrier_range_over_the_middle_atoms_eV": 0.08, "barrier_definition": "The bulk's HSE06 conduction edge, lined up on the electrostatic potential at the slab's middle atoms, less the slab's r²SCAN+rVV10 Fermi level. The range is the span of those atoms' line-ups. That span is between single sites of a thin, relaxed slab, and isn't the mean's error. In 173 test designs the innermost atoms alone moved the mean by at most about 0.25 eV.", "structure_relaxed_by_PET_MAD": {"cell_angstrom": [[-6.251, 2.166, 0.0], [-5.001, -8.662, 0.0], [0.0, 0.0, 31.074]], "elements": ["B", "B", "B", "B", "B", "B", "B", "B", "B", "B", "B", "B", "N", "N", "N", "N", "N", "N", "N", "N", "N", "N", "N", "N", "B", "B", "B", "B", "B", "B", "B", "B", "B", "B", "B", "B", "N", "N", "N", "N", "N", "N", "N", "N", "N", "N", "N", "N", "B", "B", "B", "B", "B", "B", "B", "B", "B", "B", "B", "B", "N", "N", "N", "N", "N", "N", "N", "N", "N", "N", "N", "N", "B", "B", "B", "B", "B", "B", "B", "B", "B", "B", "B", "B", "N", "N", "N", "N", "N", "N", "N", "N", "N", "N", "N", "N", "Ag", "Ag", "Ag", "Ag", "Ag", "Ag", "Ag", "Ag", "Ag", "Ag", "Ag", "Ag", "Ag", "Ag", "Ag", "Ag", "Ag", "Ag", "Ag", "Ag", "Ag", "Ag", "Ag", "Ag", "Ag", "Ag", "Ag", "Ag", "Ag", "Ag", "Ag", "Ag"], "positions_angstrom": [[-7.491, -5.77, 5.502], [-4.991, -5.77, 5.502], [-6.241, -3.605, 5.502], [-8.742, -3.605, 5.502], [-3.741, -3.605, 5.502], [-4.991, -1.439, 5.502], [-7.491, -1.439, 5.502], [-2.49, -1.439, 5.502], [-3.741, 0.726, 5.502], [-6.241, 0.726, 5.502], [-6.241, -7.936, 5.502], [-9.992, -5.77, 5.502], [-8.742, -5.048, 5.5], [-6.241, -5.048, 5.5], [-7.491, -2.883, 5.5], [-3.741, -5.048, 5.5], [-4.991, -2.883, 5.5], [-6.241, -0.718, 5.5], [-2.49, -2.883, 5.5], [-3.741, -0.718, 5.5], [-4.991, 1.448, 5.5], [-1.24, -0.718, 5.5], [-7.491, -7.214, 5.5], [-4.991, -7.214, 5.5], [-8.752, -5.053, 8.813], [-6.251, -5.053, 8.813], [-7.502, -2.887, 8.813], [-3.751, -5.053, 8.813], [-5.001, -2.887, 8.813], [-6.251, -0.722, 8.813], [-2.5, -2.887, 8.813], [-3.751, -0.722, 8.813], [-5.001, 1.444, 8.813], [-1.25, -0.722, 8.813], [-7.502, -7.218, 8.813], [-5.001, -7.218, 8.813], [-7.502, -5.775, 8.813], [-5.001, -5.775, 8.813], [-6.251, -3.609, 8.813], [-8.752, -3.609, 8.813], [-3.751, -3.609, 8.813], [-5.001, -1.444, 8.813], [-7.502, -1.444, 8.813], [-2.5, -1.444, 8.813], [-3.751, 0.722, 8.813], [-6.251, 0.722, 8.813], [-6.251, -7.94, 8.813], [-10.002, -5.775, 8.813], [-7.513, -5.768, 12.363], [-5.012, -5.768, 12.362], [-6.262, -3.602, 12.362], [-8.763, -3.602, 12.363], [-3.762, -3.602, 12.36], [-5.012, -1.437, 12.355], [-7.513, -1.437, 12.358], [-2.512, -1.437, 12.356], [-3.762, 0.728, 12.361], [-6.262, 0.729, 12.359], [-6.262, -7.934, 12.363], [-10.013, -5.768, 12.363], [-8.763, -5.046, 12.362], [-6.263, -5.046, 12.36], [-7.513, -2.88, 12.361], [-3.762, -5.046, 12.361], [-5.012, -2.88, 12.358], [-6.263, -0.715, 12.354], [-2.512, -2.88, 12.357], [-3.762, -0.715, 12.355], [-5.012, 1.451, 12.365], [-1.262, -0.715, 12.361], [-7.513, -7.212, 12.365], [-5.012, -7.211, 12.364], [-8.759, -5.036, 15.898], [-6.258, -5.036, 15.892], [-7.509, -2.871, 15.896], [-3.758, -5.037, 15.889], [-5.008, -2.871, 15.901], [-6.258, -0.707, 15.918], [-2.507, -2.871, 15.908], [-3.758, -0.707, 15.924], [-5.009, 1.46, 15.92], [-1.258, -0.706, 15.921], [-7.509, -7.201, 15.916], [-5.009, -7.201, 15.902], [-7.509, -5.758, 15.898], [-5.008, -5.758, 15.888], [-6.258, -3.592, 15.889], [-8.759, -3.593, 15.89], [-3.757, -3.593, 15.892], [-5.008, -1.428, 15.914], [-7.508, -1.428, 15.904], [-2.507, -1.428, 15.919], [-3.758, 0.739, 15.923], [-6.258, 0.738, 15.92], [-6.259, -7.923, 15.912], [-10.01, -5.758, 15.903], [-9.812, -0.197, 19.364], [-6.846, 0.066, 19.356], [-10.13, 2.507, 19.354], [-12.459, -3.184, 19.365], [-9.479, -2.903, 19.356], [-12.77, -0.474, 19.351], [-12.17, -5.891, 19.356], [-15.442, -3.449, 19.366], [-11.45, 1.016, 21.421], [-8.481, 1.286, 21.424], [-5.516, 1.557, 21.42], [-14.1, -1.962, 21.42], [-11.131, -1.692, 21.42], [-8.162, -1.421, 21.421], [-13.797, -4.669, 21.423], [-10.824, -4.398, 21.419], [-9.807, -0.203, 23.536], [-6.837, 0.068, 23.536], [-10.119, 2.504, 23.536], [-12.464, -3.181, 23.536], [-9.494, -2.91, 23.536], [-12.776, -0.474, 23.536], [-12.151, -5.888, 23.536], [-15.433, -3.451, 23.536], [-11.448, 1.015, 25.574], [-8.478, 1.286, 25.574], [-5.509, 1.556, 25.574], [-14.104, -1.963, 25.574], [-11.135, -1.692, 25.574], [-8.166, -1.421, 25.574], [-13.792, -4.67, 25.574], [-10.822, -4.399, 25.574]]}, "structure_relaxed_by_DFT": {"cell_angstrom": [[-6.251, 2.166, 0.0], [-5.001, -8.662, 0.0], [0.0, 0.0, 31.074]], "elements": ["B", "B", "B", "B", "B", "B", "B", "B", "B", "B", "B", "B", "N", "N", "N", "N", "N", "N", "N", "N", "N", "N", "N", "N", "B", "B", "B", "B", "B", "B", "B", "B", "B", "B", "B", "B", "N", "N", "N", "N", "N", "N", "N", "N", "N", "N", "N", "N", "B", "B", "B", "B", "B", "B", "B", "B", "B", "B", "B", "B", "N", "N", "N", "N", "N", "N", "N", "N", "N", "N", "N", "N", "B", "B", "B", "B", "B", "B", "B", "B", "B", "B", "B", "B", "N", "N", "N", "N", "N", "N", "N", "N", "N", "N", "N", "N", "Ag", "Ag", "Ag", "Ag", "Ag", "Ag", "Ag", "Ag", "Ag", "Ag", "Ag", "Ag", "Ag", "Ag", "Ag", "Ag", "Ag", "Ag", "Ag", "Ag", "Ag", "Ag", "Ag", "Ag", "Ag", "Ag", "Ag", "Ag", "Ag", "Ag", "Ag", "Ag"], "positions_angstrom": [[-7.491, -5.77, 5.502], [-4.991, -5.77, 5.502], [-6.241, -3.605, 5.502], [-8.742, -3.605, 5.502], [-3.741, -3.605, 5.502], [-4.991, -1.439, 5.502], [-7.491, -1.439, 5.502], [-2.49, -1.439, 5.502], [-3.741, 0.726, 5.502], [-6.241, 0.726, 5.502], [-6.241, -7.936, 5.502], [-9.992, -5.77, 5.502], [-8.742, -5.048, 5.5], [-6.241, -5.048, 5.5], [-7.491, -2.883, 5.5], [-3.741, -5.048, 5.5], [-4.991, -2.883, 5.5], [-6.241, -0.718, 5.5], [-2.49, -2.883, 5.5], [-3.741, -0.718, 5.5], [-4.991, 1.448, 5.5], [-1.24, -0.718, 5.5], [-7.491, -7.214, 5.5], [-4.991, -7.214, 5.5], [-8.752, -5.053, 8.813], [-6.251, -5.053, 8.813], [-7.502, -2.887, 8.813], [-3.751, -5.053, 8.813], [-5.001, -2.887, 8.813], [-6.251, -0.722, 8.813], [-2.5, -2.887, 8.813], [-3.751, -0.722, 8.813], [-5.001, 1.444, 8.813], [-1.25, -0.722, 8.813], [-7.502, -7.218, 8.813], [-5.001, -7.218, 8.813], [-7.502, -5.775, 8.813], [-5.001, -5.775, 8.813], [-6.251, -3.609, 8.813], [-8.752, -3.609, 8.813], [-3.751, -3.609, 8.813], [-5.001, -1.444, 8.813], [-7.502, -1.444, 8.813], [-2.5, -1.444, 8.813], [-3.751, 0.722, 8.813], [-6.251, 0.722, 8.813], [-6.251, -7.94, 8.813], [-10.002, -5.775, 8.813], [-7.504, -5.772, 12.096], [-5.003, -5.772, 12.094], [-6.254, -3.606, 12.09], [-8.754, -3.606, 12.092], [-3.753, -3.606, 12.089], [-5.003, -1.44, 12.091], [-7.504, -1.44, 12.09], [-2.503, -1.44, 12.092], [-3.753, 0.725, 12.095], [-6.254, 0.725, 12.094], [-6.254, -7.937, 12.096], [-10.004, -5.772, 12.096], [-8.754, -5.05, 12.096], [-6.254, -5.05, 12.094], [-7.504, -2.884, 12.091], [-3.753, -5.05, 12.092], [-5.003, -2.884, 12.09], [-6.254, -0.719, 12.092], [-2.503, -2.884, 12.09], [-3.753, -0.719, 12.094], [-5.003, 1.447, 12.098], [-1.252, -0.719, 12.096], [-7.504, -7.215, 12.098], [-5.003, -7.215, 12.098], [-8.755, -5.048, 15.39], [-6.255, -5.048, 15.381], [-7.506, -2.882, 15.367], [-3.755, -5.048, 15.373], [-5.004, -2.882, 15.362], [-6.254, -0.719, 15.368], [-2.503, -2.883, 15.362], [-3.754, -0.719, 15.38], [-5.006, 1.448, 15.401], [-1.255, -0.719, 15.392], [-7.505, -7.213, 15.403], [-5.004, -7.213, 15.398], [-7.505, -5.77, 15.385], [-5.005, -5.77, 15.377], [-6.255, -3.604, 15.367], [-8.756, -3.604, 15.372], [-3.754, -3.604, 15.36], [-5.004, -1.44, 15.355], [-7.505, -1.439, 15.354], [-2.504, -1.44, 15.367], [-3.754, 0.726, 15.403], [-6.255, 0.726, 15.386], [-6.255, -7.936, 15.408], [-10.005, -5.77, 15.398], [-9.806, -0.2, 18.609], [-6.838, 0.071, 18.606], [-10.125, 2.507, 18.602], [-12.466, -3.176, 18.612], [-9.492, -2.905, 18.609], [-12.774, -0.47, 18.608], [-12.162, -5.884, 18.604], [-15.443, -3.447, 18.61], [-11.448, 1.02, 20.648], [-8.481, 1.29, 20.648], [-5.514, 1.56, 20.648], [-14.108, -1.959, 20.65], [-11.136, -1.688, 20.65], [-8.165, -1.417, 20.65], [-13.799, -4.666, 20.648], [-10.828, -4.395, 20.648], [-9.81, -0.199, 22.72], [-6.84, 0.072, 22.72], [-10.122, 2.508, 22.72], [-12.466, -3.177, 22.72], [-9.497, -2.906, 22.72], [-12.779, -0.47, 22.72], [-12.154, -5.884, 22.72], [-15.436, -3.447, 22.72], [-11.451, 1.019, 24.757], [-8.481, 1.29, 24.757], [-5.512, 1.56, 24.757], [-14.108, -1.959, 24.757], [-11.138, -1.688, 24.757], [-8.169, -1.417, 24.757], [-13.795, -4.666, 24.757], [-10.826, -4.395, 24.757]]}, "notes_on_the_results": {"warnings": ["The ceramic itself would cleave for less than the work of adhesion, at 0.40 J/m²."]}, "run_times": ["search of a film's placings with PET-MAD (128 atoms): 82 s on 16 vCPUs (Intel Xeon).", "r²SCAN+rVV10 relaxation of a slab, 5 runs (32 to 128 atoms): 34 to 320 s each on 16 vCPUs (AMD EPYC, Intel Xeon).", "r²SCAN+rVV10 relaxation of a joined cell (128 atoms): 596 s on 16 vCPUs (AMD EPYC).", "r²SCAN+rVV10 relaxation of a bare slab, 2 runs (96 atoms): 68 to 104 s each on 16 vCPUs (AMD EPYC, Intel Xeon).", "r²SCAN+rVV10 relaxation of a bare film in the DFT code, 2 runs (32 atoms): 57 to 119 s each on 16 vCPUs (AMD EPYC, Intel Xeon).", "r²SCAN+rVV10 single point of a crystal (4 atoms): 12 s on 16 vCPUs (Intel Xeon).", "HSE06 single point of a crystal (4 atoms): 14 s on 16 vCPUs (Intel Xeon).", "r²SCAN+rVV10 single point of a joined cell (128 atoms): 51 s on 16 vCPUs (Intel Xeon)."]}